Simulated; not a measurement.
{"formula": "Zr3N4", "space_group": "Fd-3m", "property": "relaxed structure and formation energy", "method": {"name": "r²SCAN", "program": "dft", "known_error": "On compounds other than oxides and halides in our tests, it missed measured formation enthalpies by 0.06 eV per atom and volumes by 1.6% on average. Its competing phases and elements may have used one too. Put on one zero, their energies agreed within 0.13 meV per atom in nine of ten, but about one magnetic run in fifty ended in another state."}, "notes": ["A learned potential took the relaxation's first steps, and DFT finished it. No distortion of lower symmetry was looked for, except any that an order of spins or orbitals brings, so the crystal may be unstable against one.", "The hull is built from a list of measured and predicted phases of these elements, in the same method. Most of those were relaxed by a learned potential and then loosely by DFT, which in a few left the potential's cell as it was.", "In our tests the cohesive energies of 22 transition metals missed by 0.4 eV per atom on average, and a compound carries its elements' errors in proportion.", "A label such as Zr1 counts that element's sites, in the structure's order.", "The formation energy is relative to ω-Zr (lower in r²SCAN than its usual form) and N₂ molecules.", "The relaxed crystal is itself among the listed phases, one from the Materials Project."], "values": {"formation_energy_eV_per_atom": -1.763, "energy_above_hull_meV_per_atom": 43, "cohesive_energy_eV_per_atom": 6.94, "band_gap_eV": 0.97, "gap_is_direct": false, "least_direct_gap_eV": 1.15, "density_g_per_cm3": 5.74, "volume_Å3_per_atom": 13.63, "magnetic_order": "none", "dimensions_of_bonding": 3, "is_polar": false, "nearest_neighbours_Å": {"Zr–N": 2.1}, "neighbours": {"Zr1": "4 N at 2.10 Å and 12 Zr at 3.79 Å [ZrN₄ tetrahedron]", "Zr2": "6 N at 2.21 Å and 12 Zr (6 at 3.23 and 6 at 3.79 Å) [ZrN₆ octahedron, angles 86 to 94°]", "N": "4 Zr (1 at 2.10 and 3 at 2.21 Å)"}, "lowest_mixture_of_other_formulas": [{"formula": "Zr4N5", "space_group": "C2/m", "share_of_atoms": 0.964, "formation_energy_eV_per_atom": -1.844, "structure_is_from": "OQMD"}, {"formula": "N2", "space_group": "Pa-3", "share_of_atoms": 0.036, "formation_energy_eV_per_atom": -0.016, "structure_is_from": "the Materials Project"}], "energy_above_that_mixture_meV_per_atom": 16}, "measured": ["Measured on Zr3N4 (cubic (c-Zr3N4), I-43d): band gap 1.6 eV.", "Measured on Zr3N4 (phase not stated): band gap 2.2 eV (approximate value).", "Measured on Zr3N4 (cubic Th3P4 type, I-43d): band gap 1.6 eV (direct; spectroscopy combined with theory, soft X-ray spectroscopy).", "Measured on Zr3N4 (cubic (c-Zr3N4), I-43d): density 7.15 g/cm³.", "Measured on Zr3N4 (phase not stated): density 5.9 g/cm³.", "Measured on Zr3N4 (I-43d): volume 10.94 Å³/atom (diffraction)."], "structure": {"origin_choice": 2, "cell": {"a": 9.138}, "sites": [["Zr", "8a", 0.125, 0.125, 0.125], ["Zr", "16d", 0.5, 0.5, 0.5], ["N", "32e", 0.2579, 0.2579, 0.2579]], "relaxed_in": "r²SCAN", "before_relaxation": {"source": "a calculated one from the Materials Project", "space_group": "Fd-3m", "origin_choice": 2, "cell": {"a": 9.143}, "sites": [["Zr", "8a", 0.125, 0.125, 0.125], ["Zr", "16d", 0.5, 0.5, 0.5], ["N", "32e", 0.2579, 0.2579, 0.2579]]}}, "notes_on_the_results": {"notes": ["Through its 4 N, Zr1 shares corners with 12 Zr (Zr–N–Zr 123°). Through its 6 N, Zr2 shares edges with 6 Zr, and corners with 6 Zr (Zr–N–Zr 123°).", "The crystal lies 43 meV per atom above another structure of this formula, one from the Materials Project in space group Pnma. That structure has a formation energy of −1.806 eV per atom and 12.4 Å³ per atom, and is listed with 28 atoms in its primitive cell. On its own mesh of k-points, that structure's gap is 1.4 eV in r²SCAN. The Materials Project or the COD lists a sample in that space group.", "No moments survive from a start with parallel spins.", "The band gap is indirect, from X to Γ. The least direct gap lies at Γ.", "At its size, the gap in r²SCAN is typically 20 to 40% too narrow, by our tests, and can be under half the real one."]}, "run_times": {"relaxation_and_ground_state": ["The learned potential PET-MAD, first guess at the structure, which DFT may not use (14 atoms): 22 s on 4 vCPUs (AMD EPYC).", "r²SCAN single point, 2 runs (14 atoms): 7 s (6×6×6 k-mesh) and 10 s (4×4×4 k-mesh, spin-polarised) on 4 vCPUs (AMD EPYC).", "r²SCAN relaxation (14 atoms, 5×5×5 k-mesh, 5 steps): 10 s on 4 vCPUs (AMD EPYC).", "r²SCAN single point with band energies, 2 runs (14 atoms, 5×5×5 k-mesh): 6 s (bands at 11 k-points) and 11 s (bands at 47 k-points) on 4 vCPUs (AMD EPYC).", "Together these used 4.4 vCPU-minutes."]}}